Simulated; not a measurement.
{"formula": "Ba2NiN2", "space_group": "I4/mmm", "property": "band gap", "method": {"name": "HSE06, without phonons or spin–orbit coupling", "program": "dft", "known_error": "In our tests on 44 magnetic insulators of 3d metals, HSE06 missed the measured gap, mostly an edge of absorption, by 0.7 eV on average, and was usually too wide."}, "notes": ["Whether the gap is direct is judged in the zone of the magnetic cell, which is twice as large as the crystal's primitive cell and folds its bands.", "HSE06 can open a false gap in a magnetic chalcogenide, pnictide or intermetallic compound of V, Cr, Fe, Co or Ni that is really a metal, or make a real gap far too wide: in one of our tests three times the measured one.", "The remaining notes are on the crystal's structure and ground state.", "r²SCAN can choose the wrong magnetic order, or give one to a crystal that really has none."], "caution": "The crystal's structure or ground state is in some doubt; see the notes after the results.", "structure": {"cell": {"a": 4.088, "c": 12.814}, "sites": [["Ba", "4e", 0, 0, 0.3541], ["Ni", "2a", 0, 0, 0], ["N", "4e", 0, 0, 0.1356]], "relaxed_in": "r²SCAN", "starting_structure": "a calculated one from the Alexandria database"}, "values": {"band_gap_eV": 1.89, "gap_type": "indirect, but nearly direct", "least_direct_gap_eV": 1.91}, "ground_state": {"method": "r²SCAN", "program": "dft", "energy_above_hull_meV_per_atom": 0, "band_gap_eV": 1.03, "magnetic_order": "antiferromagnetic", "kind_of_order_is_decided_in_this_method": false}, "notes_on_the_results": {"notes": ["The remaining notes are on the crystal's structure and ground state.", "The magnetic order is undecided, since the states that were compared may fill their orbitals differently."]}, "run_times": {"this_property": ["HSE06 single point with band energies (10 atoms, 36 k-points, bands at 4 k-points, spin-polarised): 17 s on 16 vCPUs (AMD EPYC)."]}}